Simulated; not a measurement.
{"formula": "TiZn13", "space_group": "C2/m", "property": "Bader charges", "method": {"name": "r²SCAN, with Bader's analysis of the density", "program": "our DFT code", "known_error": "In our tests on over 100 crystals, our DFT code's and VASP's mean charges of an element differed by 0.01 e in the median, and by about 0.3 e at most, in perchlorates, where our DFT code's match a calculation with all the electrons."}, "notes": ["Sites are numbered by element in the order of the structure's list, and are given only where an element's atoms differ by 0.05 e or more.", "A Bader charge is not an oxidation state: in a salt it's usually smaller, and in an alloy it also counts how the atoms share the space.", "Our own script averages the atoms' charges, and gives any maximum of the density on a bond between two like atoms of a non-metal or metalloid to those atoms.", "Electrons between the atoms, as in an electride, count as an atom's unless the density has a maximum there."], "structure": {"cell": {"a": 10.772, "b": 7.426, "c": 5.353, "beta": 99.97}, "sites": [["Ti", "2a", 0, 0, 0], ["Zn", "2c", 0, 0, 0.5], ["Zn", "4i", 0.2202, 0, 0.8443], ["Zn", "4i", 0.3869, 0, 0.5557], ["Zn", "8j", 0.0801, 0.3082, 0.8327], ["Zn", "8j", 0.1767, 0.1809, 0.3067]], "relaxed_in": "r²SCAN", "starting_structure": "a calculated one, made by putting other elements into a structure from the Materials Project or the Crystallography Open Database and relaxing it with the learned potential PET-OMat"}, "values": {"mean_charges_e": {"Ti": 1.16, "Zn": -0.09}, "charges_of_unlike_sites_e": {"Zn1": -0.22, "Zn2": -0.07, "Zn3": -0.08, "Zn4": -0.07, "Zn5": -0.09}, "mean_basin_volumes_Å3": {"Ti": 10.4, "Zn": 15.4}}, "ground_state": {"method": "r²SCAN", "program": "our DFT code", "energy_above_hull_meV_per_atom": 66, "magnetic_order": "none"}, "run_times": {"this_property": ["Our DFT code, r²SCAN single point with Bader charges (14 atoms, 480 k-points): 29 s on 16 vCPUs (AMD EPYC)."]}}